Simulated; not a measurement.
{"formula": "Ba4Nb2O9", "space_group": "P6_3/m", "property": "point defect", "of": {"defect": "Nb vacancy"}, "method": {"name": "r²SCAN supercell at one k-point, searched from several starting structures in PBEsol, corrected for its size, and set against HSE06's band edges", "program": "VASP 6.6.1, with our DFT code for the band edges and the permittivity, and pydefect 0.10.1 for the correction", "known_error": "This sort of defect wasn't checked systematically, but donors' levels deeper than 0.1 eV were 0.4 eV from measured ones on average, and anion vacancies' 0.6 eV; formation energies were 0.5 eV off for Schottky and Frenkel pairs, nearly all in halides, and a like calculation of neutral oxygen vacancies was 0.8 eV off."}, "notes": ["Charges from +3 to −5 were calculated, in a supercell of 90 atoms whose images lie 10.5 Å apart. There, at one mean-value k-point, away from Γ, VASP relaxed 63 defect structures with PBEsol, and then, with r²SCAN, the best at each charge that the defect held. A relaxation stops, often at its first step in the second functional, once it is predicted to gain under 4 meV more in the first or 8 meV in the second, and that gain is counted. One that runs out of steps may have up to 50 meV left. The size correction (after Kumagai and Oba) uses a static permittivity of 13 to 21 by axis.", "Only the nearest neighbours are listed, so longer bonds may be left out.", "The remaining notes are on the crystal's structure and ground state.", "In a wide-gap oxide of Ti, V, Nb, Ta, Mo or W, the gap in r²SCAN is typically 0 to 15% below the measured edge of absorption, by our tests."], "caution": "Some of these results are doubtful; see the notes after them.", "structure": {"cell": {"a": 6.089, "c": 16.547}, "sites": [["Ba", "2a", 0, 0, 0.25], ["Ba", "2b", 0, 0, 0], ["Ba", "4f", "1/3", "2/3", 0.1351], ["Nb", "4f", "1/3", "2/3", 0.6591], ["O", "6h", 0.4733, 0.0431, 0.25], ["O", "12i", 0.1101, 0.3553, 0.6088]], "relaxed_in": "r²SCAN", "starting_structure": "a calculated one from the Materials Project"}, "values": {"stable_charges": null, "transition_levels": null}, "ground_state": {"method": "r²SCAN", "program": "our DFT code", "energy_above_hull_meV_per_atom": 0, "magnetic_order": "none"}, "notes_on_the_results": {"notes": ["The band edges are HSE06's, by our DFT code, 5.2 eV apart. Aligned by the mean electrostatic potential, HSE06's valence-band top lies 0.73 eV below r²SCAN's, and its conduction-band bottom 0.36 eV above r²SCAN's, whose gap is 4.07 eV with the supercell's settings. Unless it is said below, a deep level stays put while those edges move, so its depth changes by that edge's shift.", "The defect's levels aren't settled, since at a charge of +1 a run didn't finish or didn't settle.", "The study goes on without counting those runs of the defect, so none of the numbers below is settled. As the Fermi level rises through the gap, the defect's charge goes from +3 to +2, then 0, then −1, then −3, then −5. (+3/+2) lies 0.48 eV above the valence-band top and 4.68 eV below the conduction-band bottom. (+2/0) lies 1.28 eV above the valence-band top and 3.87 eV below the conduction-band bottom. It takes more than one electron at once, but there the charge +1 lies 0.05 eV higher, so near that a negative U isn't shown. (0/−1) lies 1.60 eV above the valence-band top and 3.56 eV below the conduction-band bottom. (−1/−3) lies 2.48 eV above the valence-band top and 2.67 eV below the conduction-band bottom. It takes more than one electron at once (negative U), and there the charge −2 lies 0.27 eV higher. (−3/−5) lies 2.64 eV above the valence-band top and 2.52 eV below the conduction-band bottom. It takes more than one electron at once (negative U), and there the charge −4 lies 0.54 eV higher.", "At a charge of −5, one O atom nearby moves 1.6 Å away from the site, and then has 1 Nb at 2.11 Å and 4 Ba at 2.52 to 2.92 Å, while 8 other O atoms move 1.1 to 1.6 Å. At a charge of −3, one O atom nearby moves 3.2 Å away from the site, and then has 1 O at 1.49 Å, while one other O atom moves 2.7 Å. At a charge of −1, one O atom nearby moves 1.9 Å, and then has 2 O at 1.47 to 1.49 Å, while 2 other O atoms move 1.6 to 1.9 Å. At a charge of 0, with one unpaired electron and 76% of the atoms' spin on three O, one O atom nearby moves 1.9 Å, into the empty site, and then has 2 O at 1.40 Å, while 2 other O atoms move 1.5 to 1.8 Å. At a charge of +2, with one unpaired electron and 89% of the atoms' spin on four O, one O atom nearby moves 1.9 Å, and then has 1 O at 1.38 Å, while 3 other O atoms move 1.5 to 1.8 Å, and 5 atoms have between them formed 3 O–O bonds of 1.38 to 1.46 Å.", "Formation energy, not settled: 2.06 eV with the Fermi level in mid-gap (0.19 eV at the valence-band top and −10.71 eV at the conduction-band bottom), under the conditions of growth that favour the defect most, with a chemical potential, counted from the element at 0 K, of −9.48 eV for Nb, in equilibrium with O₂ gas at 1000 K and 1 bar and solid Ba₆Nb₂O₁₁ (structure by analogy). Under the conditions that favour it least, it costs 8.92 eV more. Where the energy is below zero, the defect would form until it had moved the Fermi level.", "At a charge of −2 the defect can capture a hole from the valence-band top, which frees 2.75 eV. Its luminescence isn't settled, since its levels aren't, so these numbers are only for information. The atoms then move, by 11.2 amu^½ Å in mass-weighted distance, and give 2.18 eV to phonons, so the emission peaks at 0.58 eV. Of that relaxation, 0.25 eV is the correction for the cell's size, mostly for the ions' polarisation beyond it. The motion and its forces are only those within the cell. By the forces that set off that motion, the phonons' mean energy is 24 meV, and so the Huang–Rhys factor is 89. That makes the band 0.54 eV wide at half its height in the cold, and 0.82 eV at 300 K. The two states' parabolas cross 0.04 eV up, which is the classical barrier to capture without light. Any error in HSE06's gap passes into these energies. This capture is at the level (−1/−2), 2.75 eV above the valence-band top and 2.40 eV below the conduction-band bottom. That isn't among the levels above, since the state at a charge of −2 misses being stable by 0.27 eV where it comes nearest. In that state, with one unpaired electron and 85% of the atoms' spin on two O, one O atom nearby moves 1.4 Å, and then has 1 O at 2.46 Å and 3 Ba at 2.51 to 2.67 Å, while 2 other O atoms move 1.2 to 1.4 Å, and two O have formed a bond of 1.43 Å.", "At a charge of +1, 0, −1 and −3 at least one starting structure didn't settle, or rearranged the whole cell, and is left out. At a charge of −3 or above, the vacancy's holes can bond the anions around it in many ways. So further starting structures brought those anions together, or moved one towards the empty site. The most promising new structures, if any, were also relaxed in r²SCAN, and count where it finds them clearly lower. A still lower one isn't ruled out. At a charge of −5 the correction for the cell's size is 2.0 eV. It takes the charge as a point, and hasn't been tested here at so high a charge, so what rests on that state is less sure than usual."]}, "run_times": {"this_property": ["Our DFT code, r²SCAN single point (30 atoms, 32 k-points): 15 s on 4 vCPUs (AMD EPYC).", "Our DFT code, HSE06 single point with band energies (30 atoms, 18 k-points, bands at 1 k-point): 1.8 min on 16 vCPUs (AMD EPYC).", "Our DFT code, r²SCAN single point with band energies (30 atoms, 50 k-points, bands at 4 k-points): 17 s on 4 vCPUs (AMD EPYC).", "Our DFT code, r²SCAN DFPT Γ-point phonons, permittivity and Born charges with their ground state (30 atoms, 32 k-points, further k-points of its own for the field's response): 1.8 min on 16 vCPUs (AMD EPYC).", "pydefect, finite-size charge corrections, 69 runs: 2 to 3 s each on 4 vCPUs, summing to 2.8 min.", "Its runs, timed or not, include those on the perfect crystal, and any on an element, but not those behind its hull of competing phases."]}}